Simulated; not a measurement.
{"material": "TiAl(101) on Ta₃N₅(011) (pseudobrookite structure)", "family": "metal films on ceramics with which they would react", "design": {"metal": "TiAl(101)", "substrate": "Ta3N5(011)"}, "interface": "TiAl(101) on Ta₃N₅(011) (pseudobrookite structure)", "metal_structure": "L1₀", "model": "A clean film on a clean face, at 0 K. It is strained to a common cell with at least six of its atoms to a layer, and never to a smaller one or a multiple of that, even where the two lattices match, so it usually meets the face at many different sites. The work of adhesion is the work to part them, or twice the metal's surface energy if that is less. The contact angle follows from it by the Young–Dupré equation.", "method": "r²SCAN+rVV10 with PAW at 450 eV, in the DFT code. The learned potential PET-MAD searched for the face's reconstruction and the film's placing, and DFT relaxed the lowest that it found, with the ceramic's lower half held and the film's outer layers rigid. There is no dipole correction. Each material's crystal and surface energy, and an insulator's band edges, were calculated once beforehand, and aren't among this design's timed runs.", "check_against_measurements": {"summary": "This method failed its check. On 45 pairs that would react, changes in the work of adhesion were 1.3 J/m² from those of liquid drops, mostly read at second hand, where 0.45 was allowed and predicting none gives 0.94. Under half of the large changes had the right sign. The drops' works were divided by 0.78, for temperature. A real drop lies on the products of its reaction, while this film lies on the unreacted crystal. The angle was not scored, and the height and any barrier are unchecked.", "properties": {}}, "warnings": ["To fit the cell, the film is strained by over 7% in one direction, far more than a thick film would hold. The work to part is that strained film's, while the metal's surface energy, which sets the contact angle and caps the work of adhesion, is the unstrained one.", "A barrier below about 1 eV may be no barrier at all, since r²SCAN's Fermi level stops near its own conduction edge, which lies up to 0.8 eV below HSE06's.", "The film is perfectly ordered, and none of its elements is let gather at a face. Its contact angle is only formal."], "caution": "Some of these results are doubtful; see the notes after them.", "work_of_adhesion_J_per_m2": 2.38, "work_to_part_J_per_m2": 2.38, "work_to_part_before_sides_relax_J_per_m2": 4.76, "work_to_part_by_PET_MAD_J_per_m2": 1.97, "given_back_as_sides_relax_J_per_m2": {"film": 0.98, "ceramic": 1.39}, "contact_angle_degrees": 81, "metal_surface_energy_J_per_m2": 2.05, "ceramic_surface_energy_mean_of_both_faces_J_per_m2": 1.81, "first_layer_above_highest_ceramic_atom_angstrom": 1.0, "first_layer_to_nearest_ceramic_atom": {"Al–N": {"least_angstrom": 1.9, "mean_angstrom": 2.41, "film_atoms": 8, "film_atoms_near_the_least": 5, "near_means_within_angstrom": 0.35}, "Al–Ta": {"least_angstrom": 2.6, "mean_angstrom": 3.04, "film_atoms": 8, "film_atoms_near_the_least": 4, "near_means_within_angstrom": 0.35}, "Ti–N": {"least_angstrom": 1.99, "mean_angstrom": 2.14, "film_atoms": 8, "film_atoms_near_the_least": 7, "near_means_within_angstrom": 0.35}, "Ti–Ta": {"least_angstrom": 2.47, "mean_angstrom": 2.83, "film_atoms": 8, "film_atoms_near_the_least": 3, "near_means_within_angstrom": 0.35}}, "in_the_top_angstrom_of_a_cell_of_the_bare_face": "2 N and 1 Ta", "area_angstrom2": 112.2, "film_principal_strains": [0.0787, -0.0605], "angle_as_laid_between_film_shortest_in_plane_bond_and_face_shortest_repeat_degrees": 36.9, "k_mesh": [4, 2, 1], "electron_barrier_with_HSE06_edges_eV": 0.21, "ceramic_HSE06_gap_on_its_mesh_eV": 2.29, "barrier_range_over_the_middle_atoms_eV": 0.91, "barrier_definition": "The bulk's HSE06 conduction edge, lined up on the electrostatic potential at the slab's middle atoms, less the slab's r²SCAN+rVV10 Fermi level. The range is the span of those atoms' line-ups. That span is between single sites of a thin, relaxed slab, and isn't the mean's error. In 173 test designs the innermost atoms alone moved the mean by at most about 0.25 eV.", "bulk_HSE06_and_r2SCAN_edges_seconds_on_16_CPUs": 50, "crystals": ["Ta₃N₅ is indexed in Cmcm, with a = 3.869 Å, b = 10.242 Å, c = 10.269 Å, as DFT relaxed it. It started from the Crystallography Open Database's entry 1005006, which PET-MAD relaxed first.", "TiAl is indexed in P4/mmm, with a = 2.806 Å, c = 4.057 Å, as DFT relaxed it. It started from the Materials Project's entry mp-1953, which PET-MAD relaxed first."], "structure_relaxed_by_PET_MAD": {"cell_angstrom": [[-7.737, 0.0, 0.0], [-3.869, -14.504, 0.0], [0.0, 0.0, 30.351]], "elements": ["N", "N", "Ta", "Ta", "N", "N", "N", "N", "Ta", "Ta", "N", "N", "Ta", "Ta", "N", "N", "N", "N", "Ta", "Ta", "N", "N", "Ta", "Ta", "N", "N", "N", "N", "Ta", "Ta", "N", "N", "N", "N", "Ta", "Ta", "N", "N", "N", "N", "Ta", "Ta", "N", "N", "Ta", "Ta", "N", "N", "N", "N", "Ta", "Ta", "N", "N", "Ta", "Ta", "N", "N", "N", "N", "Ta", "Ta", "N", "N", "N", "N", "Ta", "Ta", "N", "N", "N", "N", "Ta", "Ta", "N", "N", "Ta", "Ta", "N", "N", "N", "N", "Ta", "Ta", "N", "N", "Ta", "Ta", "N", "N", "N", "N", "Ta", "Ta", "N", "N", "Ti", "Ti", "Ti", "Ti", "Ti", "Ti", "Ti", "Ti", "Al", "Al", "Al", "Al", "Al", "Al", "Al", "Al", "Ti", "Ti", "Ti", "Ti", "Ti", "Ti", "Ti", "Ti", "Al", "Al", "Al", "Al", "Al", "Al", "Al", "Al", "Ti", "Ti", "Ti", "Ti", "Ti", "Ti", "Ti", "Ti", "Al", "Al", "Al", "Al", "Al", "Al", "Al", "Al", "Ti", "Ti", "Ti", "Ti", "Ti", "Ti", "Ti", "Ti", "Al", "Al", "Al", "Al", "Al", "Al", "Al", "Al"], "positions_angstrom": [[-3.87, -14.018, 5.5], [-7.739, -14.018, 5.5], [-5.804, -14.199, 6.056], [-9.673, -14.199, 6.056], [-7.738, -7.69, 6.424], [-3.87, -7.69, 6.424], [-5.804, -5.202, 6.699], [-1.935, -5.202, 6.699], [-7.738, -5.912, 7.091], [-3.869, -5.912, 7.091], [-5.804, -1.407, 6.981], [-1.935, -1.407, 6.981], [-5.804, -3.302, 7.47], [-1.935, -3.302, 7.47], [-7.738, -10.848, 7.608], [-3.87, -10.848, 7.608], [-7.738, -3.711, 7.864], [-3.869, -3.711, 7.864], [-5.804, -11.228, 8.118], [-9.673, -11.228, 8.118], [-5.804, -13.342, 7.839], [-9.673, -13.342, 7.839], [-7.738, -8.68, 8.02], [-3.87, -8.68, 8.02], [-5.804, -9.166, 8.497], [-9.672, -9.166, 8.497], [-7.738, -6.722, 8.84], [-3.869, -6.722, 8.84], [-5.804, -0.456, 8.973], [-1.935, -0.456, 8.973], [-5.804, -2.672, 9.39], [-1.935, -2.672, 9.39], [-7.738, -0.794, 9.492], [-3.869, -0.794, 9.492], [-7.738, -3.066, 9.862], [-3.869, -3.066, 9.862], [-5.804, -11.399, 10.029], [-9.673, -11.399, 10.029], [-7.738, -8.938, 10.435], [-3.869, -8.938, 10.435], [-5.803, -9.448, 10.703], [-9.672, -9.448, 10.703], [-7.737, -4.803, 10.712], [-3.869, -4.803, 10.712], [-7.737, -6.84, 10.85], [-3.869, -6.84, 10.85], [-5.803, -14.38, 11.139], [-9.672, -14.38, 11.139], [-5.803, -7.319, 11.331], [-9.672, -7.319, 11.331], [-7.75, -0.368, 11.604], [-3.854, -0.344, 11.616], [-7.728, -2.353, 11.786], [-3.868, -2.348, 11.809], [-5.823, -12.247, 11.829], [-9.627, -12.295, 11.793], [-7.724, -12.771, 12.118], [-3.854, -12.784, 12.138], [-5.825, -10.356, 12.457], [-9.65, -10.402, 12.467], [-7.747, -4.106, 12.648], [-3.879, -4.114, 12.651], [-7.733, -6.328, 12.957], [-3.895, -6.289, 12.955], [-5.819, -4.39, 13.155], [-1.942, -4.461, 13.16], [-5.82, -6.564, 13.501], [-1.948, -6.604, 13.284], [-7.855, -0.497, 13.702], [-3.768, -0.402, 13.746], [-5.786, -12.554, 14.063], [-9.599, -12.624, 14.106], [-7.65, -13.059, 14.577], [-3.842, -13.086, 14.252], [-5.621, -8.38, 14.258], [-9.77, -8.452, 14.192], [-5.697, -10.398, 14.474], [-9.642, -10.518, 14.435], [-7.808, -3.219, 14.596], [-3.861, -3.415, 14.721], [-7.697, -10.79, 15.016], [-3.824, -10.963, 15.127], [-5.891, -3.762, 15.217], [-1.893, -3.845, 15.266], [-5.968, -5.812, 15.528], [-1.868, -5.838, 15.462], [-7.806, -1.303, 15.497], [-3.876, -1.462, 15.375], [-5.841, -1.632, 15.883], [-1.997, -1.939, 16.28], [-7.662, -14.012, 16.396], [-3.908, -13.779, 16.289], [-5.681, -7.765, 16.149], [-9.679, -7.67, 15.931], [-7.929, -8.357, 16.709], [-3.75, -8.092, 16.864], [-14.843, -15.534, 17.986], [-11.884, -11.871, 16.887], [-15.542, -21.198, 18.267], [-12.746, -17.335, 18.001], [-9.62, -14.216, 17.07], [-15.038, -10.189, 16.879], [-13.627, -23.295, 18.171], [-17.879, -19.704, 17.604], [-14.69, -12.792, 17.837], [-16.315, -23.965, 18.036], [-15.445, -18.457, 17.907], [-12.248, -14.405, 18.044], [-9.521, -11.446, 17.944], [-18.768, -22.119, 18.293], [-13.015, -20.002, 17.851], [-17.699, -16.88, 17.796], [-13.506, -13.538, 20.229], [-14.576, -24.52, 20.234], [-14.004, -18.92, 20.253], [-10.979, -15.434, 20.168], [-15.929, -11.703, 20.216], [-16.903, -22.545, 20.305], [-19.4, -20.709, 20.283], [-16.313, -17.076, 20.21], [-16.181, -14.365, 20.143], [-13.368, -10.829, 20.184], [-16.742, -19.777, 20.253], [-13.672, -16.23, 20.332], [-10.835, -12.743, 19.956], [-19.598, -23.508, 20.33], [-14.178, -21.746, 20.399], [-11.239, -18.084, 20.177], [-14.545, -14.76, 22.544], [-11.643, -11.134, 22.544], [-15.028, -20.199, 22.544], [-12.127, -16.573, 22.544], [-16.962, -12.947, 22.544], [-17.93, -23.825, 22.544], [-12.61, -22.012, 22.544], [-17.446, -18.386, 22.544], [-17.204, -15.666, 22.544], [-14.303, -12.04, 22.544], [-17.688, -21.105, 22.544], [-14.786, -17.479, 22.544], [-11.885, -13.853, 22.544], [-20.589, -24.731, 22.544], [-15.27, -22.918, 22.544], [-12.368, -19.292, 22.544], [-15.484, -15.933, 24.852], [-12.582, -12.307, 24.852], [-15.967, -21.372, 24.852], [-13.066, -17.746, 24.852], [-10.164, -14.12, 24.852], [-15.0, -10.494, 24.852], [-13.549, -23.185, 24.852], [-18.385, -19.559, 24.852], [-15.242, -13.214, 24.852], [-16.209, -24.092, 24.852], [-15.725, -18.653, 24.852], [-12.824, -15.027, 24.852], [-9.922, -11.401, 24.852], [-18.627, -22.279, 24.852], [-13.308, -20.466, 24.852], [-18.143, -16.84, 24.852]]}, "structure_relaxed_by_DFT": {"cell_angstrom": [[-7.737, 0.0, 0.0], [-3.869, -14.504, 0.0], [0.0, 0.0, 30.351]], "elements": ["N", "N", "Ta", "Ta", "N", "N", "N", "N", "Ta", "Ta", "N", "N", "Ta", "Ta", "N", "N", "N", "N", "Ta", "Ta", "N", "N", "Ta", "Ta", "N", "N", "N", "N", "Ta", "Ta", "N", "N", "N", "N", "Ta", "Ta", "N", "N", "N", "N", "Ta", "Ta", "N", "N", "Ta", "Ta", "N", "N", "N", "N", "Ta", "Ta", "N", "N", "Ta", "Ta", "N", "N", "N", "N", "Ta", "Ta", "N", "N", "N", "N", "Ta", "Ta", "N", "N", "N", "N", "Ta", "Ta", "N", "N", "Ta", "Ta", "N", "N", "N", "N", "Ta", "Ta", "N", "N", "Ta", "Ta", "N", "N", "N", "N", "Ta", "Ta", "N", "N", "Ti", "Ti", "Ti", "Ti", "Ti", "Ti", "Ti", "Ti", "Al", "Al", "Al", "Al", "Al", "Al", "Al", "Al", "Ti", "Ti", "Ti", "Ti", "Ti", "Ti", "Ti", "Ti", "Al", "Al", "Al", "Al", "Al", "Al", "Al", "Al", "Ti", "Ti", "Ti", "Ti", "Ti", "Ti", "Ti", "Ti", "Al", "Al", "Al", "Al", "Al", "Al", "Al", "Al", "Ti", "Ti", "Ti", "Ti", "Ti", "Ti", "Ti", "Ti", "Al", "Al", "Al", "Al", "Al", "Al", "Al", "Al"], "positions_angstrom": [[-3.87, -14.018, 5.5], [-7.739, -14.018, 5.5], [-5.804, -14.199, 6.056], [-9.673, -14.199, 6.056], [-7.738, -7.69, 6.424], [-3.87, -7.69, 6.424], [-5.804, -5.202, 6.699], [-1.935, -5.202, 6.699], [-7.738, -5.912, 7.091], [-3.869, -5.912, 7.091], [-5.804, -1.407, 6.981], [-1.935, -1.407, 6.981], [-5.804, -3.302, 7.47], [-1.935, -3.302, 7.47], [-7.738, -10.848, 7.608], [-3.87, -10.848, 7.608], [-7.738, -3.711, 7.864], [-3.869, -3.711, 7.864], [-5.804, -11.228, 8.118], [-9.673, -11.228, 8.118], [-5.804, -13.342, 7.839], [-9.673, -13.342, 7.839], [-7.738, -8.68, 8.02], [-3.87, -8.68, 8.02], [-5.804, -9.166, 8.497], [-9.672, -9.166, 8.497], [-7.738, -6.722, 8.84], [-3.869, -6.722, 8.84], [-5.804, -0.456, 8.973], [-1.935, -0.456, 8.973], [-5.804, -2.672, 9.39], [-1.935, -2.672, 9.39], [-7.738, -0.794, 9.492], [-3.869, -0.794, 9.492], [-7.738, -3.066, 9.862], [-3.869, -3.066, 9.862], [-5.804, -11.399, 10.029], [-9.673, -11.399, 10.029], [-7.738, -8.938, 10.435], [-3.869, -8.938, 10.435], [-5.803, -9.448, 10.703], [-9.672, -9.448, 10.703], [-7.737, -4.803, 10.712], [-3.869, -4.803, 10.712], [-7.737, -6.84, 10.85], [-3.869, -6.84, 10.85], [-5.803, -14.38, 11.139], [-9.672, -14.38, 11.139], [-5.803, -7.319, 11.331], [-9.672, -7.319, 11.331], [-7.749, -0.38, 11.611], [-3.862, -0.365, 11.635], [-7.739, -2.359, 11.766], [-3.865, -2.356, 11.786], [-5.82, -12.263, 11.818], [-9.636, -12.288, 11.794], [-7.729, -12.779, 12.116], [-3.854, -12.79, 12.145], [-5.8, -10.37, 12.434], [-9.67, -10.395, 12.45], [-7.755, -4.111, 12.652], [-3.882, -4.125, 12.652], [-7.74, -6.338, 12.949], [-3.893, -6.294, 12.942], [-5.823, -4.39, 13.145], [-1.948, -4.478, 13.155], [-5.83, -6.55, 13.521], [-1.957, -6.62, 13.335], [-7.826, -0.526, 13.7], [-3.81, -0.409, 13.734], [-5.792, -12.588, 14.025], [-9.617, -12.617, 14.07], [-7.673, -13.087, 14.534], [-3.848, -13.117, 14.267], [-5.571, -8.392, 14.179], [-9.798, -8.466, 14.189], [-5.72, -10.405, 14.439], [-9.666, -10.49, 14.44], [-7.821, -3.262, 14.565], [-3.863, -3.427, 14.677], [-7.697, -10.794, 14.953], [-3.848, -10.994, 15.097], [-5.9, -3.768, 15.215], [-1.943, -3.865, 15.27], [-6.018, -5.837, 15.525], [-1.867, -5.864, 15.441], [-7.802, -1.366, 15.452], [-3.885, -1.484, 15.374], [-5.846, -1.699, 15.899], [-1.985, -1.907, 16.225], [-7.708, -13.962, 16.372], [-3.837, -13.822, 16.271], [-5.753, -7.839, 16.084], [-9.668, -7.685, 15.976], [-7.814, -8.244, 16.692], [-3.802, -8.109, 16.771], [-14.851, -15.558, 17.927], [-11.899, -11.874, 16.873], [-15.619, -21.229, 18.196], [-12.782, -17.398, 17.969], [-9.642, -14.311, 17.122], [-15.066, -10.17, 16.814], [-13.563, -23.218, 18.224], [-17.946, -19.686, 17.55], [-14.675, -12.781, 17.782], [-16.289, -23.957, 18.013], [-15.476, -18.508, 17.898], [-12.283, -14.418, 18.011], [-9.515, -11.407, 17.897], [-18.655, -22.134, 18.324], [-13.106, -20.098, 17.919], [-17.699, -16.943, 17.818], [-13.475, -13.483, 20.19], [-14.549, -24.504, 20.194], [-13.962, -18.876, 20.255], [-10.906, -15.42, 20.093], [-15.876, -11.653, 20.169], [-16.845, -22.54, 20.303], [-19.333, -20.702, 20.266], [-16.257, -17.045, 20.173], [-16.142, -14.319, 20.109], [-13.323, -10.798, 20.154], [-16.678, -19.752, 20.205], [-13.615, -16.169, 20.268], [-10.778, -12.734, 19.92], [-19.554, -23.475, 20.325], [-14.158, -21.658, 20.347], [-11.195, -18.067, 20.153], [-14.525, -14.756, 22.493], [-11.624, -11.13, 22.493], [-15.009, -20.194, 22.493], [-12.107, -16.568, 22.493], [-16.943, -12.943, 22.493], [-17.91, -23.82, 22.493], [-12.591, -22.007, 22.493], [-17.427, -18.382, 22.493], [-17.185, -15.662, 22.493], [-14.284, -12.036, 22.493], [-17.669, -21.101, 22.493], [-14.767, -17.475, 22.493], [-11.866, -13.849, 22.493], [-20.57, -24.727, 22.493], [-15.251, -22.914, 22.493], [-12.349, -19.288, 22.493], [-15.464, -15.929, 24.8], [-12.563, -12.303, 24.8], [-15.948, -21.368, 24.8], [-13.046, -17.742, 24.8], [-10.145, -14.116, 24.8], [-14.981, -10.49, 24.8], [-13.53, -23.181, 24.8], [-18.366, -19.555, 24.8], [-15.222, -13.21, 24.8], [-16.19, -24.087, 24.8], [-15.706, -18.648, 24.8], [-12.805, -15.022, 24.8], [-9.903, -11.396, 24.8], [-18.608, -22.274, 24.8], [-13.288, -20.461, 24.8], [-18.124, -16.835, 24.8]]}, "notes_on_the_results": {"warnings": ["The first layer has been pulled out of shape. For 1 of its 8 Ti, the nearest atom of the film's other layers is 3.76 Å away, against 2.75 Å as it was laid. Parting the film just behind that layer wasn't calculated.", "By PET-MAD's energies of known phases, these two would react, by 0.47 eV an atom. This is their contact before any new phase has grown."]}, "run_times": ["search of a film's placings with PET-MAD (160 atoms): 187 s on 16 vCPUs (Intel Xeon).", "r²SCAN+rVV10 relaxation of a slab, 5 runs (64 to 160 atoms): 36 to 861 s each on 16 vCPUs (AMD EPYC, Intel Xeon).", "r²SCAN+rVV10 levels of a slab (160 atoms): 111 s on 16 vCPUs (Intel Xeon)."]}